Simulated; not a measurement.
{"formula": "MgAs4", "space_group": "P4_12_12", "property": "dielectric response", "method": {"name": "r²SCAN perturbation theory, at 0 K", "program": "dft", "known_error": "In our tests against measurements, in r²SCAN, electronic permittivities of main-group and closed-shell compounds were typically 4% too high (65 crystals), and static ones under 20 were 4% off (85, mostly measured at room temperature)."}, "notes": ["In our tests on crystals that have gaps under 1.5 eV and no Pb or Bi, the electronic permittivity was up to 40% off.", "The indices and the reflectance, at normal incidence, hold well below the gap and above the vibrations, and the polarisability is by Clausius and Mossotti's relation. A single permittivity is a mean over directions, and the single index and the reflectance follow from the mean electronic permittivity. The principal indices are listed lowest first, and the birefringence is their spread.", "Tensors have x along a and y in the plane of a and b, and a Born tensor is that of the atom at its site's listed position, with a row for each direction of the field. An element's sites are numbered in the structure's order.", "The listed frequencies are harmonic, at Γ and transverse, with each degenerate set given once. Stability away from Γ wasn't calculated.", "The static permittivity is for a cell that keeps its shape, so it leaves out any part from a piezoelectric strain.", "The remaining notes are on the crystal's structure and ground state.", "The gap in r²SCAN is typically 20 to 30% too narrow, by our tests."], "caution": "Some of these results are doubtful; see the notes after them.", "structure": {"cell": {"a": 5.435, "c": 15.895}, "sites": [["Mg", "4a", 0.1974, 0.1974, 0], ["As", "8b", 0.0205, 0.9007, 0.1251], ["As", "8b", 0.0692, 0.676, 0.7975]], "relaxed_in": "r²SCAN", "starting_structure": "a measured one from the Crystallography Open Database"}, "values": {"static_permittivity": 14.5, "electronic_permittivity": 11.2, "ionic_permittivity": 3.24, "refractive_index": 3.35, "principal_refractive_indices": [3.286, 3.382, 3.382], "birefringence": 0.096, "reflectance_below_the_gap": 0.292, "electronic_polarisability_Å3_per_formula_unit": 21.7, "static_permittivity_tensor": [[15.4, 0, 0], [0, 15.4, 0], [0, 0, 12.5]], "electronic_permittivity_tensor": [[11.4, 0, 0], [0, 11.4, 0], [0, 0, 10.8]], "born_charges_e": [{"site": "Mg", "mean": 2.3, "tensor": [[2.37, 0.06, -0.26], [0.06, 2.37, 0.26], [-0.08, 0.08, 2.17]]}, {"site": "As1", "mean": -1.27, "tensor": [[-1.22, -0.25, -0.03], [0.05, -1.2, -0.13], [-0.4, 0.1, -1.38]]}, {"site": "As2", "mean": 0.12, "tensor": [[0.14, -0.7, -0.07], [-0.33, -0.08, -0.17], [-0.12, -0.38, 0.3]]}], "infrared_active_frequencies_cm-1": [65, 82, 85, 93, 97, 113, 114, 125, 142, 156, 164, 225, 243, 244, 244, 251, 259, 262, 271, 287, 288], "permittivity_that_each_adds": [0.0, 0.03, 0.04, 0.04, 0.58, 0.02, 0.0, 0.13, 0.6, 0.55, 0.08, 0.02, 0.02, 0.21, 0.01, 0.4, 0.07, 0.11, 0.0, 0.31, 0.0], "other_optical_frequencies_cm-1": [45, 48, 55, 88, 101, 109, 134, 137, 140, 153, 164, 221, 227, 241, 241, 244, 249, 252, 254, 262, 276, 277], "highest_polar_longitudinal_frequency_cm-1": 300}, "ground_state": {"method": "r²SCAN", "program": "dft", "energy_above_hull_meV_per_atom": 0, "magnetic_order": "none"}, "notes_on_the_results": {"notes": ["The k-mesh may be coarse for the vibrations. It wasn't refined further, since a small error in their forces would change the static permittivity by under 4%.", "The least direct gap is only 1.18 eV in r²SCAN, whose gaps are usually too narrow, so the electronic permittivity and the figures that follow from it may be too large. In our tests r²SCAN's ε∞ was 7% above measurement in GaAs, but 29% in Cu₂O, whose band edge has d states.", "Of the 3.24 that the ions add to the mean permittivity, 0.60 comes from the vibration at 142 cm⁻¹ (kinetic energy 79% As and 21% Mg), 0.58 from that at 97 cm⁻¹ (71% As and 29% Mg) and 0.55 from that at 156 cm⁻¹ (55% As and 45% Mg). The polar vibrations' mean frequency, weighted by what each adds and taken over inverse squares, is 146 cm⁻¹. That leaves out those under 93 cm⁻¹, which together add only 0.08.", "The lowest optical vibration's kinetic energy is 95% As, and the highest one's 67% Mg and 33% As."]}, "run_times": {"this_property": ["r²SCAN DFPT Γ-point phonons, permittivity and Born charges with their ground state (20 atoms, 50 k-points, further k-points of its own for the field's response): 3.2 min on 16 vCPUs (AMD EPYC)."]}}